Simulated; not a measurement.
{"formula": "Bi2FeAlO6", "space_group": "R3", "property": "magnetocrystalline anisotropy and orbital moments", "method": {"name": "r²SCAN with spin–orbit coupling, in the projected form, by second variation", "program": "dft", "known_error": "On insulators with first-row d³ or high-spin d⁵ ions in our tests, it missed the measured anisotropy by up to 0.35 meV per magnetic atom. On eight of those in the DFT code, second variation missed by up to 0.13 meV, which was half of that crystal's measured value, and gave the wrong sign for one with a tiny anisotropy. r²SCAN has no unique form for spins that can tilt. On 60 random magnets with small cells, in the DFT code but with older PAW data and coarser k-meshes, the spin–orbit part in its multicollinear form, which we trust less, differed from the projected form's by a median of 21%, and had the other sign for 6. In the projected form, second variation came within 10% of self-consistent runs for 56 of the 58 of those that had both."}, "notes": ["These values belong to the calculated collinear order, which may well not be the real one, and another order would have others.", "With so heavy an element, second variation can be a third off a self-consistent result.", "The anisotropy is for 0 K, and includes the dipolar energy. We haven't tested the orbital moments against measurements.", "An element's sites are numbered as they come in the structure.", "The remaining notes are on the crystal's structure and ground state.", "In our tests on oxides, the gap in r²SCAN with a U missed measured ones by 0.5 eV on average, and was about as often too wide as too narrow.", "r²SCAN+U can choose the wrong magnetic order, or give one to a crystal that really has none."], "structure": {"cell": {"a": 5.488, "c": 13.665}, "sites": [["Bi", "3a", 0, 0, 0], ["Bi", "3a", 0, 0, 0.4974], ["Fe", "3a", 0, 0, 0.2234], ["Al", "3a", 0, 0, 0.7188], ["O", "9b", 0.1143, 0.7755, 0.7861], ["O", "9b", 0.124, 0.3573, 0.2907]], "relaxed_in": "r²SCAN+U (U = 2.5 eV on Fe)", "starting_structure": "a calculated one from the Open Quantum Materials Database"}, "values": {"anisotropy_constant_MJ_per_m3": 0.091, "anisotropy_energy_meV_per_magnetic_atom": 0.068, "easy_axis": "[0.57 0.47 1]", "hard_axis": "[1 0.74 −0.08]", "direction_is_clear_of_the_known_error": false, "orbital_moments_μB": {"spins along [0.57 0.47 1]": {"Fe": 0.017}, "spins along [−0.38 1 −0.01]": {"Fe": 0.016}}}, "ground_state": {"method": "r²SCAN+U", "program": "dft", "energy_above_hull_meV_per_atom": 45, "magnetic_order": "antiferromagnetic"}, "notes_on_the_results": {"notes": ["In the calculated order, spins are opposed in 2/3 of the Fe–Fe pairs at 5.49 Å and in 2/3 at 5.55 Å. The real crystal's pattern can be another.", "Spin–orbit coupling is added to the collinear state by second variation. In r²SCAN the spin moments within atomic spheres are Fe ±3.87, O1 ±0.07, O2 ±0.14 μB. This calculation leaves out the U, so its moments and gap differ from the ground state's. Without spin–orbit coupling, and on a rough k-mesh, the gap is about 2.0 eV.", "The easiest direction comes out as [0.57 0.47 1]. Spins along [−0.38 1 −0.01] cost 0.068 meV per magnetic atom more, and along [1 0.74 −0.08], the hardest, 0.130. The barrier between the first two is K = 0.091 MJ/m³. In our tests on insulators semilocal functionals have missed by as much as this K, so which direction is easiest is in some doubt. The order has less symmetry than the crystal, and this is for the domain whose spins are reversed by the shortest step along [110] and kept by that along b.", "In meV per magnetic atom, the energy along [−0.38 1 −0.01] less that along [0.57 0.47 1] is made of +0.077 from spin–orbit coupling in second variation and −0.010 from the dipolar fields between the atoms (without a sample's shape). Half the change in each element's spin–orbit energy is Bi +0.013, Fe +0.054, Al +0.000, O +0.007. That splits what two elements cause together equally between them, and would add up to the first part if second order were exact.", "Orbital moments are means over a site's atoms, projected on orthogonalised (Löwdin) atomic orbitals, in second variation, and positive where parallel to the atom's spin.", "The dipolar part is summed over the spin density of the run without spin–orbit coupling. It leaves out each atom's field on itself, taking an atom to be all the points that lie nearest to it. With touching spheres as the atoms, it would be −0.007 meV per magnetic atom, in place of −0.010.", "In its projected form, r²SCAN sees the spin density only along the direction that is being tested, so a tilt of the spins away from that direction has no exchange field.", "The finest k-mesh has 384 points, with a smearing of 0.05 eV. The directions are compared by their free energies at that smearing. The PAW data and the cutoff, of 594 eV, are the defaults of the DFT code."]}, "run_times": {"this_property": ["r²SCAN single point (20 atoms, 48 k-points, spin-polarised): 3.1 min on 4 vCPUs (Intel Xeon).", "NumPy and SciPy, dipolar sum over the spin density: 37 s on 4 vCPUs (Intel Xeon).", "r²SCAN single point with force-theorem magnetic anisotropy, continued from the converged state, 2 runs (20 atoms, 48 k-points, spin-polarised): 3.9 min and 26 min (384-point k-mesh for the non-self-consistent bands) on 4 vCPUs (Intel Xeon).", "Together these used 2.2 vCPU-hours."]}}